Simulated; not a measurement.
{"formula": "CaMgSi2O6", "space_group": "C2/c", "property": "point defect", "of": {"defect": "F on O's site", "site": ["O", "8f", 0.1272, 0.096, 0.6861]}, "method": {"name": "HSE06 supercell at one k-point, with the atoms held where r²SCAN left them after a search in PBEsol, and corrected for its size", "program": "VASP 6.6.1, with our DFT code for the band gap and the permittivities, and pydefect 0.10.1 for the correction"}, "notes": ["Charges from +1 to −1 were calculated, in a supercell of 60 atoms whose images lie 9.6 Å apart. There, at one mean-value k-point, away from Γ, VASP relaxed twelve defect structures with PBEsol, and then, with r²SCAN, the best at each charge that the defect held. A relaxation stops, often at its first step in the second functional, once it is predicted to gain under 4 meV more in the first or 8 meV in the second, and that gain is counted. One that runs out of steps may have up to 50 meV left. The size correction (after Kumagai and Oba) uses a static permittivity of 6.0 to 7.0 by axis. Of three sites it is on the one that is lowest at a charge of +1, by 0.08 and 0.88 eV in PBEsol. Its other charges were started only there, and on another site its levels may differ.", "Only the nearest neighbours are listed, so longer bonds may be left out.", "The remaining notes are on the crystal's structure and ground state.", "The gap in r²SCAN is typically 20 to 30% too narrow, by our tests."], "caution": "Some of these results are doubtful; see the notes after them.", "values": {"host_band_gap_eV": 6.5, "stable_charges": [1, -1], "transition_levels": [{"charges": "+1/-1", "above_valence_band_eV": 5.1, "below_conduction_band_eV": 1.4}]}, "structure": {"cell": {"a": 10.012, "b": 9.699, "c": 5.505, "beta": 110.84}, "sites": [["Ca", "4e", 0, 0.107, 0.25], ["Mg", "4e", 0, 0.7601, 0.25], ["Si", "8f", 0.1996, 0.417, 0.1987], ["O", "8f", 0.1143, 0.2751, 0.1114], ["O", "8f", 0.1272, 0.096, 0.6861], ["O", "8f", 0.1547, 0.4882, 0.4315]], "relaxed_in": "r²SCAN", "starting_structure": "a calculated one from the Materials Project"}, "ground_state": {"method": "r²SCAN", "program": "our DFT code", "energy_above_hull_meV_per_atom": 80, "magnetic_order": "none"}, "notes_on_the_results": {"notes": ["VASP then ran HSE06 on three of the defect's structures and on the perfect cell, with the atoms held. Those are the states that were stable in r²SCAN or might become so, and the hybrid hasn't tested any other charge. The valence-band top is the perfect cell's highest level, moved by r²SCAN's step from its k-point to the true top, and the gap of 6.5 eV is HSE06's by our DFT code.", "As the Fermi level rises through the gap, the defect's charge goes from +1 to −1. (+1/−1) lies 5.10 eV above the valence-band top and 1.40 eV below the conduction-band bottom. It takes more than one electron at once (negative U), and there the charge 0 lies 0.65 eV higher.", "Counting from the valence-band top, the study from r²SCAN's energies, in the same gap, has (+1/−1) at 5.05 eV.", "At a charge of +1, it has 1 Si at 1.68 Å and 2 Ca at 2.36 to 2.55 Å, where O had 1 Si at 1.63 Å, 1 Mg at 2.00 Å and 2 Ca at 2.29 to 2.44 Å (of which 1 Mg is now 3.04 Å away), and one Mg atom has moved 0.9 Å away from the defect's site. At a charge of −1, it has 1 Si at 1.84 Å and 2 Ca at 2.29 to 2.47 Å, where O had 1 Si at 1.63 Å, 1 Mg at 2.00 Å and 2 Ca at 2.29 to 2.44 Å (of which 1 Mg is now 3.32 Å away), and lies 0.5 Å off the site, and one O atom has moved 1.3 Å off its site.", "HSE06 often makes so wide a gap too narrow, by a few tenths of an eV or, in the widest, by over 2 eV, so levels may lie further from one edge or both than is given, and one just inside the true gap may be missed.", "The remaining notes are on the crystal's structure and ground state.", "The crystal lies 80 meV per atom above another structure of this formula, a measured one (COD 1000007) in space group C2/c too but with its atoms arranged differently."], "on_the_method": {"known_error": "Twenty donors' levels were 0.13 eV from measured ones on average, but the eight deeper than 0.1 eV were 0.3 off and the worst 1.2."}}, "run_times": {"this_property": ["Our DFT code, r²SCAN single point (20 atoms, 36 k-points): 12 s on 4 vCPUs (AMD EPYC).", "Our DFT code, HSE06 single point with band energies (20 atoms, 24 k-points, bands at 1 k-point): 49 s on 16 vCPUs (AMD EPYC).", "Our DFT code, r²SCAN single point with band energies (20 atoms, 75 k-points, bands at 4 k-points): 17 s on 4 vCPUs (AMD EPYC).", "Our DFT code, r²SCAN DFPT Γ-point phonons, permittivity and Born charges with their ground state (20 atoms, 36 k-points, further k-points of its own for the field's response): 26 s on 16 vCPUs (AMD EPYC).", "pydefect, finite-size charge corrections, 13 runs: 2 to 3 s each on 4 vCPUs (AMD EPYC), summing to 30 s.", "Its runs, timed or not, include those on the perfect crystal, and the semilocal search for the defect's structures."]}}